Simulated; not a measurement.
{"formula": "BaNbF6", "space_group": "C2/m", "property": "lattice thermal conductivity", "of": {"temperature_K": 300}, "method": {"name": "harmonic phonons by finite displacements in r²SCAN", "program": "Our DFT code for the forces and phonopy 4.13 for the interpolation, with our own scripts for the force constants and sums", "known_error": "In our tests of r²SCAN, 11 of 136 crystals with a measured structure had an imaginary mode, and in 7 crystals whose lowest mode was at 20i to 73i cm⁻¹, VASP's lay within 9 cm⁻¹ of it."}, "notes": ["Wavevectors q are in the reciprocal axes of the conventional cell.", "The remaining notes are on the crystal's structure and ground state.", "r²SCAN can choose the wrong magnetic order, or give one to a crystal that really has none."], "caution": "The crystal's structure or ground state is in some doubt; see the notes after the results.", "structure": {"cell": {"a": 6.718, "b": 7.646, "c": 4.822, "beta": 100.92}, "sites": [["Ba", "2a", 0, 0, 0], ["Nb", "2d", 0, 0.5, 0.5], ["F", "4i", 0.2131, 0, 0.5624], ["F", "8j", 0.1041, 0.317, 0.7775]], "relaxed_in": "r²SCAN", "starting_structure": "a calculated one from the Open Quantum Materials Database"}, "values": {"conductivity_W_per_m_K": null}, "ground_state": {"method": "r²SCAN", "program": "our DFT code", "energy_above_hull_meV_per_atom": 39, "magnetic_order": "ferromagnetic", "kind_of_order_is_decided_in_this_method": false}, "notes_on_the_results": {"notes": ["No conductivity was calculated, since the Boltzmann equation needs every phonon to be real.", "There are imaginary modes at 5 of the 6 wavevectors that were calculated. The lowest calculated mode is 77i cm⁻¹ at the zone-boundary point q = (1, 0, 0). It has 100% of its kinetic energy on F. F moves furthest. So the crystal would distort at 0 K, unless zero-point motion prevents it. Heat can make such a structure stable, which harmonic phonons can't show.", "The remaining notes are on the crystal's structure and ground state.", "The magnetic order is undecided, since the lowest states are too close to rank with confidence.", "The gap depends on the order: in r²SCAN and on the same k-points, another state, with opposed spins and no net moment, has a gap that is 0.09 eV wider.", "Without a U, the gap in r²SCAN of a compound with moments on an open d shell can be several times too narrow."]}, "run_times": {"this_property": ["Our DFT code, r²SCAN single point, 69 runs (spin-polarised): from 20 s (8 atoms, 480 k-points) to 2.8 min (16 atoms, 240 k-points) on 16 vCPUs, summing to 95 min.", "Our DFT code, PBEsol+U single point, 4 runs (8 atoms, spin-polarised): from 6 s (48 k-points, light settings) to 9 s (75 k-points) on 4 vCPUs (AMD EPYC), summing to 28 s.", "Our DFT code, PBEsol+U search for the lowest filling of the orbitals, 2 runs (8 atoms, 3×3×3 k-mesh, spin-polarised, light settings): 4 to 13 s each on 4 vCPUs (AMD EPYC).", "Our DFT code, PBEsol+U relaxation (8 atoms, 75 k-points, spin-polarised, 9 steps): 18 s on 4 vCPUs (AMD EPYC).", "Our DFT code, PBEsol+U relaxation (8 atoms, 360 k-points, spin-polarised, 2 steps): 13 s on 16 vCPUs (AMD EPYC).", "Our DFT code, PBEsol+U single point with band energies (8 atoms, 360 k-points, bands at 147 k-points, spin-polarised): 14 s on 16 vCPUs (AMD EPYC).", "Our DFT code, PBEsol+U single point with band energies (8 atoms, 360 k-points, bands at 44 k-points, spin-polarised): 22 s on 4 vCPUs (AMD EPYC).", "Our DFT code, PBEsol+U DFPT permittivity and Born charges with their ground state (8 atoms, 128 k-points, further k-points of its own for the field's response, spin-polarised): 30 s on 16 vCPUs (Intel Xeon).", "phonopy, phonon spectrum and thermal properties from given force constants (8 atoms): 2 s on 4 vCPUs (AMD EPYC).", "phonopy, phonon density of states from given force constants (8 atoms): 2 s on 4 vCPUs (AMD EPYC).", "Together these used 26 vCPU-hours."]}}